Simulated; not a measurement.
{"material": "amorphous SiO₂/largely crystalline HfO₂ with an oxide layer of 75% Ba and 25% Nb", "family": "dipole layers between amorphous silica and largely crystalline hafnia", "design": {"dopant": "Nb", "codopant": "Ba", "share": 75}, "added_cations_1e14_per_cm2": {"Ba": 5.44, "Nb": 1.81}, "method": "Learned potentials made this structure. NEP89 quenched the two films, and PET-MAD relaxed them, and then, with every mass set to 25 u, melted the middle of the stack at 5000 K, held it at 3200 K for 4.5 ps, cooled it to 1400 K in 9 ps and then to 100 K, and relaxed it. r²SCAN at 500 eV (PAW, Γ point, dipole correction) then relaxed it for up to 12 steps, towards 0.12 eV/Å. Atoms tagged 0 stayed where the potentials put them, and those tagged 2 moved as one body. The undoped stacks' and crystalline oxides' values were calculated beforehand in the DFT code, with the same PAW files. A threshold shift is the vacuum step of a blank, which is the same stack with a layer of HfO₂, less this stack's.", "check_against_measurements": "This method missed its check: for six elements, differences between mean shifts were 0.32 V off, where 0.25 was allowed and predicting no change gives 0.44. That supports a large change's direction, and not its size. The other quantities are unchecked. No measured shift was compared for Ba. No measured shift was compared for Nb.", "limits": "There is no silicon channel, gate metal or fixed charge, and the layer was put at the interface by hand. The potentials have no explicit long-range electrostatics. PET-MAD's energies favour large dipoles more than r²SCAN's do, so it probably exaggerates differences between layers. The slab's free faces can set its gap. The melt's height is fixed by an assumed volume for each oxide, which the added thickness mostly repeats.", "note": "This is one small glass. Its step scatters from glass to glass by 0.6 to 1.2 V, depending on the layer, so only the mean of many is a prediction. A state's shares are as the DFT code divides it among the atoms, and another division would give other shares.", "zero_of_the_shifts": "The blank only adds HfO₂ to HfO₂, which should shift nothing, yet its vacuum step lies 0.26 ± 0.05 V from that of the stack with no layer, for an unknown cause. So the zero of these shifts is unsure by about that much, and those from the blank were mostly more negative than the measured ones.", "threshold_shift_of_all_cells_V": {"mean": -1.18, "standard_error": 0.075, "cells": 127, "mean_from_the_stack_with_no_layer": -0.92}, "r2SCAN": {"vacuum_step_hafnia_less_silica_eV": 0.486, "slab_gap_eV": 3.23, "highest_filled_state_shares": {"O": 0.85, "Si": 0.0, "Hf": 0.0, "Nb": 0.0, "Ba": 0.14}, "lowest_empty_state_shares": {"O": 0.35, "Si": 0.01, "Hf": 0.04, "Nb": 0.6, "Ba": 0.01}, "threshold_shift_V": -1.882, "largest_force_left_eV_per_angstrom": 0.062, "dopants": {"Ba": {"effective_coordination_number": 4.22, "oxygen_bond_angstrom": 2.629, "share_of_its_oxygens_on_Si": 0.5, "share_of_its_oxygens_on_Hf": 0.46}, "Nb": {"effective_coordination_number": 5.06, "oxygen_bond_angstrom": 1.946, "share_of_its_oxygens_on_Si": 0.3, "share_of_its_oxygens_on_Hf": 0.6}}, "Si_O_Si_bridges": 44, "oxygens_on_one_Si": 8, "O_O_bonds": 0}, "structure_from_the_learned_potentials": {"cell_angstrom": [10.5, 10.5, 30.0], "elements": "O O Si O Si O O O O O Si Si O O O O O O O Si O O Si O O O O O Si O O O O Si O Si O Si O O Si O O O Si O O O Si O Si Si Si Si Si O O O O O O O O O Si Si Si Si O Si O Si O O O Hf O O O O O O O Hf Hf O O O O O Hf Hf O O O O O O Hf Hf O O Hf O Hf O O Hf Hf O Hf Hf O O Hf O Hf O O Hf O O O O O O Hf O Hf O O Hf O O O Hf O Hf Hf O O Hf Hf O O Nb Nb O Ba Ba O Ba O Ba O O Ba O O Ba O O O", "tags": "1110110010000111110001001100101010111010100110110100000000110000011111112122121211122221112122111121111112211221122212222121222211221112112221121111111111111111111", "positions_angstrom": [[2.097, 3.399, 14.927], [10.153, 4.619, 9.568], [1.302, 0.745, 9.484], [2.556, 7.418, 8.863], [1.473, 2.956, 13.497], [5.838, 2.753, 18.91], [2.048, 0.667, 8.036], [3.734, 3.728, 6.103], [1.218, 9.642, 9.985], [0.396, 8.59, 7.819], [4.088, 7.032, 8.513], [5.14, 9.681, 6.984], [4.251, 5.845, 7.426], [4.262, 0.294, 13.495], [5.036, 8.549, 12.324], [5.902, 2.506, 12.056], [0.235, 7.286, 10.041], [0.406, 5.535, 11.881], [7.866, 5.01, 7.714], [4.957, 4.532, 6.787], [5.914, 10.472, 8.185], [8.253, 10.434, 9.411], [1.022, 4.642, 8.676], [4.654, 8.32, 7.723], [8.33, 1.754, 11.153], [6.491, 8.726, 10.294], [7.579, 8.41, 8.014], [7.849, 2.363, 8.453], [8.811, 3.577, 13.769], [9.134, 9.117, 5.942], [1.726, 1.355, 13.303], [1.551, 3.405, 7.765], [6.984, 4.309, 10.096], [1.189, 8.236, 9.167], [2.76, 0.862, 15.622], [10.052, 5.93, 10.568], [5.947, 9.162, 14.806], [7.139, 3.821, 8.533], [2.898, 6.322, 12.186], [9.204, 5.132, 5.571], [2.005, 5.218, 11.565], [6.347, 9.361, 5.908], [3.873, 10.435, 6.311], [2.143, 4.899, 9.881], [2.736, 0.298, 14.1], [7.524, 7.031, 5.827], [8.034, 2.142, 13.7], [2.228, 3.751, 12.288], [2.306, 0.413, 6.453], [2.139, 1.533, 10.523], [7.704, 5.474, 6.165], [7.001, 9.549, 9.009], [0.225, 5.644, 5.958], [2.143, 3.384, 6.223], [7.676, 8.526, 6.389], [5.615, 3.677, 8.004], [6.231, 4.824, 5.759], [2.024, 1.841, 5.719], [4.789, 6.849, 9.937], [10.289, 1.411, 9.321], [0.423, 7.21, 5.502], [0.58, 5.734, 7.552], [1.295, 9.807, 5.787], [1.266, 4.502, 5.394], [0.193, 8.676, 6.227], [5.611, 7.627, 11.134], [7.413, 5.26, 11.372], [8.698, 1.466, 9.591], [8.532, 6.284, 10.804], [7.163, 1.646, 12.379], [6.812, 0.063, 12.681], [5.53, 9.741, 13.374], [9.17, 6.89, 22.772], [3.886, 2.988, 20.597], [7.421, 9.643, 24.545], [5.673, 8.354, 24.165], [3.98, 0.278, 20.943], [2.175, 4.37, 22.582], [5.609, 5.435, 18.972], [3.925, 1.96, 24.604], [9.457, 5.239, 18.864], [0.45, 3.858, 16.865], [0.635, 1.235, 17.17], [9.177, 3.112, 24.17], [0.422, 0.526, 23.071], [5.679, 4.362, 22.585], [0.426, 1.96, 24.599], [5.662, 0.238, 18.89], [0.457, 0.251, 20.793], [7.424, 2.953, 20.859], [9.171, 8.355, 24.164], [9.149, 9.274, 20.443], [3.918, 9.645, 24.54], [7.422, 7.203, 24.592], [3.907, 5.473, 20.911], [7.69, 6.026, 17.174], [2.119, 5.447, 18.987], [3.967, 6.629, 17.062], [7.422, 5.771, 23.065], [7.386, 1.503, 19.417], [7.374, 0.244, 20.97], [5.737, 7.995, 18.767], [5.644, 9.344, 20.435], [0.359, 2.964, 20.71], [2.244, 9.4, 20.383], [3.92, 7.205, 24.591], [3.922, 4.4, 24.537], [2.115, 4.103, 20.46], [0.231, 1.494, 19.172], [0.418, 9.646, 24.536], [3.921, 5.774, 23.065], [7.326, 6.754, 19.135], [7.473, 5.503, 20.806], [7.427, 1.958, 24.606], [3.923, 0.526, 23.077], [0.424, 4.401, 24.533], [3.839, 6.69, 19.058], [5.676, 9.613, 22.587], [2.173, 6.893, 22.767], [5.677, 3.109, 24.172], [2.175, 1.641, 22.783], [9.007, 0.133, 18.944], [5.672, 6.887, 22.775], [0.444, 8.244, 20.669], [2.17, 9.616, 22.582], [9.175, 4.366, 22.582], [2.176, 3.112, 24.168], [5.676, 1.638, 22.79], [3.979, 1.587, 19.159], [9.034, 2.652, 18.904], [9.173, 1.641, 22.786], [7.424, 0.524, 23.078], [0.401, 5.538, 20.925], [7.389, 8.233, 20.669], [2.092, 9.352, 14.015], [2.172, 8.357, 24.161], [3.932, 8.224, 20.55], [5.653, 4.116, 20.488], [0.422, 5.776, 23.06], [7.427, 4.399, 24.54], [9.167, 9.616, 22.585], [9.164, 4.056, 20.512], [0.481, 6.806, 19.24], [0.423, 7.205, 24.587], [3.788, 2.528, 17.253], [9.512, 5.037, 16.894], [1.974, 2.418, 16.673], [10.469, 6.563, 16.737], [4.168, 2.812, 10.443], [8.366, 8.521, 15.98], [8.085, 4.489, 12.618], [4.154, 9.218, 16.749], [10.377, 3.255, 13.463], [10.269, 9.934, 12.543], [8.666, 4.319, 15.204], [2.567, 0.126, 18.824], [1.483, 6.979, 14.416], [9.149, 7.826, 18.894], [6.277, 6.307, 11.837], [5.428, 4.672, 16.519], [1.966, 2.656, 18.858], [2.12, 7.98, 18.794], [9.813, 8.305, 14.15]]}, "structure_after_r2SCAN": {"cell_angstrom": [10.5, 10.5, 30.0], "elements": "O O Si O Si O O O O O Si Si O O O O O O O Si O O Si O O O O O Si O O O O Si O Si O Si O O Si O O O Si O O O Si O Si Si Si Si Si O O O O O O O O O Si Si Si Si O Si O Si O O O Hf O O O O O O O Hf Hf O O O O O Hf Hf O O O O O O Hf Hf O O Hf O Hf O O Hf Hf O Hf Hf O O Hf O Hf O O Hf O O O O O O Hf O Hf O O Hf O O O Hf O Hf Hf O O Hf Hf O O Nb Nb O Ba Ba O Ba O Ba O O Ba O O Ba O O O", "tags": "1110110010000111110001001100101010111010100110110100000000110000011111112122121211122221112122111121111112211221122212222121222211221112112221121111111111111111111", "positions_angstrom": [[2.081, 3.322, 14.749], [10.166, 4.61, 9.582], [1.316, 0.744, 9.486], [2.556, 7.418, 8.863], [1.445, 2.889, 13.336], [5.725, 2.676, 18.617], [2.048, 0.667, 8.036], [3.734, 3.728, 6.103], [1.231, 9.645, 9.976], [0.396, 8.59, 7.819], [4.088, 7.032, 8.513], [5.14, 9.681, 6.984], [4.251, 5.845, 7.426], [4.187, 0.28, 13.316], [4.992, 8.517, 12.268], [5.898, 2.581, 12.118], [0.224, 7.293, 10.027], [0.471, 5.576, 11.865], [7.866, 5.01, 7.714], [4.957, 4.532, 6.787], [5.914, 10.472, 8.185], [8.262, 10.428, 9.392], [1.022, 4.642, 8.676], [4.654, 8.32, 7.723], [8.272, 1.783, 11.092], [6.489, 8.701, 10.274], [7.579, 8.41, 8.014], [7.849, 2.363, 8.453], [8.808, 3.479, 13.661], [9.134, 9.117, 5.942], [1.64, 1.295, 13.105], [1.551, 3.405, 7.765], [6.964, 4.318, 10.075], [1.189, 8.236, 9.167], [2.618, 0.718, 15.417], [10.072, 5.931, 10.576], [5.945, 9.245, 14.685], [7.139, 3.821, 8.533], [3.021, 6.243, 12.147], [9.204, 5.132, 5.571], [2.055, 5.209, 11.526], [6.347, 9.361, 5.908], [3.873, 10.435, 6.311], [2.162, 4.925, 9.837], [2.644, 0.222, 13.882], [7.524, 7.031, 5.827], [8.067, 2.024, 13.623], [2.223, 3.706, 12.161], [2.306, 0.413, 6.453], [2.198, 1.548, 10.465], [7.704, 5.474, 6.165], [7.001, 9.549, 9.009], [0.225, 5.644, 5.958], [2.143, 3.384, 6.223], [7.676, 8.526, 6.389], [5.615, 3.677, 8.004], [6.231, 4.824, 5.759], [2.024, 1.841, 5.719], [4.82, 6.803, 9.907], [10.298, 1.405, 9.327], [0.423, 7.21, 5.502], [0.58, 5.734, 7.552], [1.295, 9.807, 5.787], [1.266, 4.502, 5.394], [0.193, 8.676, 6.227], [5.607, 7.593, 11.114], [7.42, 5.25, 11.348], [8.704, 1.461, 9.573], [8.547, 6.274, 10.796], [7.128, 1.64, 12.322], [6.723, 0.064, 12.492], [5.477, 9.759, 13.253], [9.059, 6.784, 22.474], [3.766, 2.898, 20.309], [7.309, 9.537, 24.247], [5.562, 8.248, 23.868], [3.873, 0.178, 20.649], [2.063, 4.264, 22.284], [5.497, 5.351, 18.669], [3.813, 1.854, 24.306], [9.329, 5.16, 18.634], [0.37, 3.766, 16.637], [0.484, 1.128, 16.892], [9.065, 3.005, 23.872], [0.31, 0.42, 22.773], [5.567, 4.256, 22.287], [0.315, 1.854, 24.301], [5.56, 0.144, 18.594], [0.348, 0.151, 20.481], [7.301, 2.835, 20.582], [9.06, 8.249, 23.866], [9.035, 9.179, 20.158], [3.806, 9.538, 24.242], [7.31, 7.096, 24.294], [3.8, 5.376, 20.604], [7.618, 5.965, 16.905], [2.014, 5.345, 18.695], [3.836, 6.55, 16.754], [7.311, 5.665, 22.767], [7.264, 1.416, 19.128], [7.265, 0.134, 20.667], [5.655, 7.917, 18.464], [5.546, 9.243, 20.147], [0.226, 2.861, 20.409], [2.136, 9.309, 20.082], [3.808, 7.098, 24.293], [3.811, 4.294, 24.239], [1.991, 4.006, 20.174], [0.077, 1.406, 18.883], [0.306, 9.54, 24.238], [3.809, 5.667, 22.767], [7.21, 6.657, 18.865], [7.345, 5.389, 20.517], [7.315, 1.852, 24.308], [3.811, 0.42, 22.78], [0.312, 4.295, 24.235], [3.719, 6.591, 18.755], [5.565, 9.507, 22.289], [2.062, 6.787, 22.47], [5.565, 3.002, 23.874], [2.064, 1.534, 22.485], [8.884, 0.043, 18.648], [5.56, 6.781, 22.477], [0.335, 8.153, 20.385], [2.058, 9.51, 22.284], [9.063, 4.259, 22.284], [2.064, 3.006, 23.87], [5.564, 1.531, 22.492], [3.884, 1.49, 18.893], [8.892, 2.582, 18.591], [9.062, 1.535, 22.488], [7.312, 0.417, 22.78], [0.301, 5.43, 20.636], [7.278, 8.119, 20.398], [2.026, 9.275, 13.702], [2.06, 8.25, 23.863], [3.83, 8.128, 20.232], [5.532, 4.03, 20.196], [0.31, 5.669, 22.762], [7.315, 4.293, 24.242], [9.055, 9.51, 22.287], [9.03, 3.944, 20.243], [0.378, 6.724, 18.967], [0.311, 7.099, 24.289], [3.697, 2.409, 16.991], [9.44, 4.959, 16.704], [1.862, 2.304, 16.468], [10.424, 6.483, 16.591], [4.197, 2.846, 10.452], [8.348, 8.466, 15.904], [8.104, 4.41, 12.521], [4.107, 9.189, 16.568], [10.36, 3.222, 13.29], [10.181, 9.782, 12.477], [8.579, 4.2, 15.071], [2.496, 0.018, 18.511], [1.524, 6.922, 14.422], [9.034, 7.749, 18.621], [6.295, 6.295, 11.839], [5.323, 4.531, 16.236], [1.847, 2.542, 18.58], [2.006, 7.891, 18.504], [9.801, 8.153, 14.05]]}, "run_times": ["melt and quench of 2 cells with the learned potential PET-MAD, 64 runs (163 atoms): 2,901 to 10,385 s each on 4 vCPUs (AMD EPYC, Intel Xeon).", "r²SCAN relaxation, 127 runs (163 atoms): 127 to 1,508 s each on 16 vCPUs (AMD EPYC, Intel Xeon).", "HSE06 single point, 4 runs (163 atoms): 476 to 915 s each on 16 vCPUs (AMD EPYC, Intel Xeon)."]}